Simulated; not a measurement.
{"formula": "SnNbF7", "space_group": "P2_1/m", "property": "Seebeck coefficient against doping and temperature", "of": {"carriers": "electrons"}, "method": {"name": "Boltzmann equation at a constant relaxation time, on r²SCAN's bands with spin–orbit coupling and without rVV10", "program": "The DFT code and BoltzTraP2 26.3.1", "known_error": "In our only tests with gaps over 1 eV in r²SCAN, on three oxides and TiCoSb, whose gaps reach 2.2 eV, it fell short of all 14 measured coefficients, typically by a third."}, "notes": ["BoltzTraP2 interpolated the bands from 291 k-points that symmetry leaves distinct, and misses further points near the edges by about 1 meV.", "Each mass is that of one parabolic band with as many electrons and the same conductivity or Seebeck coefficient.", "The values without an axis are for grains of all orientations side by side. In so low a symmetry the axes are the conductivity's principal ones, which are found anew at each doping and temperature.", "While one sign of carrier conducts, the coefficient depends on how the relaxation time changes with energy, and not on its length. The second set of values has scattering in proportion to the density of states, which in doped crystals missed measurements by more, nearly always falling short, and sometimes had the wrong sign.", "Doping only moves the Fermi level in the static crystal's bands, which is crude at 10²¹ per cm³. Phonon drag and polarons are left out, and whether the crystal can be so doped or so heated isn't calculated.", "The remaining notes are on the crystal's structure and ground state.", "The gap of a halide in r²SCAN+rVV10 is typically 25 to 35% too narrow, by our tests."], "caution": "Some of these results are doubtful; see the notes after them.", "values": {"net_doping_per_cm3": [1e+18, 1e+19, 1e+20, 1e+21], "seebeck_coefficient_microvolt_per_K": {"300 K": [-755, -557, -360, -174], "600 K": [-830, -631, -433, -236], "900 K": [-857, -659, -460, -261]}, "seebeck_coefficient_with_scattering_by_density_of_states_microvolt_per_K": {"300 K": [-687, -489, -292, -105], "600 K": [-778, -580, -382, -185], "900 K": [-821, -622, -424, -225]}, "seebeck_coefficient_by_axis_microvolt_per_K": {"best conducting": {"300 K": [-743, -544, -347, -163], "600 K": [-821, -623, -424, -227], "900 K": [-850, -652, -453, -254]}, "second": {"300 K": [-762, -564, -367, -181], "600 K": [-842, -644, -446, -249], "900 K": [-870, -672, -473, -274]}, "third": {"300 K": [-800, -602, -404, -206], "600 K": [-841, -643, -444, -244], "900 K": [-860, -662, -463, -263]}}, "conductivity_over_relaxation_time_1e18_per_ohm_m_s": {"300 K": [0.0036, 0.036, 0.35, 3.0], "600 K": [0.0018, 0.018, 0.18, 1.7], "900 K": [0.0011, 0.011, 0.11, 1.1]}, "conductivity_over_relaxation_time_by_axis_1e18_per_ohm_m_s": {"best conducting": {"300 K": [0.0068, 0.068, 0.66, 5.5], "600 K": [0.0032, 0.031, 0.31, 2.8], "900 K": [0.0019, 0.019, 0.19, 1.8]}, "second": {"300 K": [0.0025, 0.025, 0.25, 2.2], "600 K": [0.0014, 0.014, 0.14, 1.3], "900 K": [0.00092, 0.0092, 0.092, 0.88]}, "third": {"300 K": [0.0014, 0.014, 0.14, 1.4], "600 K": [0.0009, 0.009, 0.089, 0.85], "900 K": [0.00058, 0.0058, 0.058, 0.55]}}, "fermi_level_above_the_conduction_band_bottom_eV": {"300 K": [-0.17, -0.11, -0.05, 0.02], "600 K": [-0.41, -0.29, -0.17, -0.05], "900 K": [-0.67, -0.49, -0.31, -0.13]}, "conductivity_mass_in_electron_masses": {"300 K": [7.9, 7.9, 8.0, 9.3], "600 K": [16, 16, 16, 17], "900 K": [25, 25, 25, 26]}, "seebeck_mass_in_electron_masses": {"300 K": [7.6, 7.6, 7.6, 7.6], "600 K": [6.8, 6.8, 6.7, 6.5], "900 K": [5.6, 5.6, 5.5, 5.3]}, "highest_power_factor_over_relaxation_time_1e10_W_per_m_K2_s": {"300 K": 9.2, "600 K": 9.2, "900 K": 7.3}, "doping_at_that_power_factor_per_cm3": {"300 K": 1e+21, "600 K": 1e+21, "900 K": 1e+21}, "seebeck_coefficient_at_that_power_factor_microvolt_per_K": {"300 K": -174, "600 K": -236, "900 K": -261}, "gap_of_these_bands_eV": 3.5}, "structure": {"cell": {"a": 4.877, "b": 7.264, "c": 6.731, "beta": 93.69}, "sites": [["Sn", "2e", 0.0503, 0.25, 0.1698], ["Nb", "2e", 0.5428, 0.25, 0.7015], ["F", "2e", 0.3773, 0.25, 0.4175], ["F", "2e", 0.404, 0.25, 0.9849], ["F", "2e", 0.8494, 0.25, 0.5447], ["F", "4f", 0.2014, 0.571, 0.1486], ["F", "4f", 0.3193, 0.0399, 0.6942]], "relaxed_in": "r²SCAN+rVV10", "starting_structure": "a guess, made by putting other elements into another crystal's structure, and relaxing or resizing it with learned potentials"}, "ground_state": {"method": "r²SCAN+rVV10", "program": "dft", "energy_above_hull_meV_per_atom": 0, "magnetic_order": "none"}, "notes_on_the_results": {"notes": ["The electrons are so heavy that they may hop rather than move in bands, which the calculation assumes.", "The bands have a gap of 3.50 eV, against a gap of 3.51 eV without spin–orbit coupling.", "Within 0.3 eV of their bottom, the conduction bands have minima at the zone-boundary point k = (0.5, 0, −0.5) (one valley), at the zone-boundary point k = (0.5, 0.5, −0.5) (one valley, 0.06 eV higher), at the zone-boundary point k = (0.5, 0, −0.5) (one valley, 0.12 eV higher), at a point near k = (0.11, 0.5, 0.35) (2 valleys, 0.18 eV higher) and further off at other points. Here k is in the reciprocal axes of the conventional cell. Valleys with a barrier of under 15 meV between them count as one.", "The highest power factor is sought among the dopings of 10¹⁷ to 10²¹ per cm³ that give the coefficient the carriers' own sign, and leave the Fermi level within 0.5 eV of the gap. At 300, 600 and 900 K it is still rising at one of those limits."]}, "run_times": {"this_property": ["r²SCAN single point (18 atoms, 40 k-points): 11 s on 4 vCPUs (AMD EPYC).", "r²SCAN single point (18 atoms, 168 k-points): 10 s on 16 vCPUs (AMD EPYC).", "r²SCAN single point with band energies (18 atoms, 40 k-points, bands at 110 k-points): 13 s on 16 vCPUs (AMD EPYC).", "r²SCAN single point with band energies (18 atoms, 40 k-points, bands at 39 k-points): 12 s on 4 vCPUs (AMD EPYC).", "r²SCAN+SOC single point with band energies, 3 runs (18 atoms, 40 k-points): from 34 s (bands at 52 k-points) to 2.0 min (bands at 221 k-points) on 16 vCPUs (Intel Xeon), summing to 3.4 min.", "BoltzTraP2, band interpolation and Boltzmann transport (18 atoms, 6 bands, 291 irreducible k-points): 3 s on 4 vCPUs (AMD EPYC).", "BoltzTraP2, band interpolation and search for valleys (18 atoms, 6 bands, 291 irreducible k-points): 2 s on 4 vCPUs (AMD EPYC).", "Together these used 62 vCPU-minutes."]}}